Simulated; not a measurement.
{"formula": "RbAg2NbCl8", "space_group": "P-1", "property": "Bader charges", "method": {"name": "r²SCAN+rVV10, with Bader's analysis of the density", "program": "our DFT code", "known_error": "In our tests on over 100 crystals, our DFT code's and VASP's mean charges of an element differed by 0.01 e in the median, and by about 0.3 e at most, in perchlorates, where our DFT code's match a calculation with all the electrons."}, "notes": ["Sites are numbered by element in the order of the structure's list, and are given only where an element's atoms differ by 0.05 e or more.", "A Bader charge is not an oxidation state: in a salt it's usually smaller, and in an alloy it also counts how the atoms share the space.", "Our own script averages the atoms' charges, and gives any maximum of the density on a bond between two like atoms of a non-metal or metalloid to those atoms.", "The remaining notes are on the crystal's structure and ground state.", "r²SCAN+rVV10 puts Cu's and Ag's filled d levels too high, so such a compound's gap is typically 1 to 2 eV too narrow, and can close."], "caution": "The crystal's structure or ground state is in some doubt; see the notes after the results.", "values": {"mean_charges_e": {"Rb": 0.89, "Ag": 0.62, "Nb": 2.42, "Cl": -0.57}, "charges_of_unlike_sites_e": {"Cl1": -0.58, "Cl2": -0.54, "Cl3": -0.52, "Cl4": -0.62}, "mean_basin_volumes_Å3": {"Rb": 29.0, "Ag": 20.9, "Nb": 10.9, "Cl": 30.1}}, "structure": {"cell": {"a": 6.192, "b": 6.732, "c": 8.345, "alpha": 72.11, "beta": 82.76, "gamma": 84.07}, "sites": [["Rb", "1a", 0, 0, 0], ["Ag", "2i", 0.489, 0.4939, 0.8048], ["Nb", "1g", 0, 0.5, 0.5], ["Cl", "2i", 0.0448, 0.5149, 0.7775], ["Cl", "2i", 0.1637, 0.8197, 0.3833], ["Cl", "2i", 0.3426, 0.3079, 0.4932], ["Cl", "2i", 0.5053, 0.7999, 0.9263]], "relaxed_in": "r²SCAN+rVV10", "starting_structure": "a calculated one from the Alexandria database"}, "ground_state": {"method": "r²SCAN+rVV10", "program": "our DFT code", "energy_above_hull_meV_per_atom": 90, "magnetic_order": "none"}, "notes_on_the_results": {"notes": ["The remaining notes are on the crystal's structure and ground state.", "The crystal's relaxation moved far from the starting structure."]}, "run_times": {"this_property": ["Our DFT code, r²SCAN+rVV10 single point with Bader charges (12 atoms, 120 k-points): 28 s on 16 vCPUs (Intel Xeon)."]}}